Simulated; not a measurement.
{"formula": "Li2FeSiO4", "space_group": "Pnma", "property": "band gap", "method": {"name": "HSE06, without phonons or spin–orbit coupling", "program": "dft", "known_error": "In our tests on 44 magnetic insulators of 3d metals, HSE06 missed the measured gap, mostly an edge of absorption, by 0.7 eV on average, and was usually too wide."}, "notes": ["Whether the gap is direct is judged in the zone of the magnetic cell, which is twice as large as the crystal's primitive cell and folds its bands.", "Excitations within a partly filled d shell can absorb light far below this gap.", "The remaining notes are on the crystal's structure and ground state.", "r²SCAN+U can choose the wrong magnetic order, or give one to a crystal that really has none."], "caution": "The crystal's structure or ground state is in some doubt; see the notes after the results.", "values": {"band_gap_eV": 3.74, "gap_type": "direct", "least_direct_gap_eV": 3.74, "sizes_of_the_largest_moments_within_atomic_spheres_μB": {"Fe": 3.34}}, "structure": {"cell": {"a": 10.585, "b": 6.304, "c": 5.025}, "sites": [["Li", "8d", 0.169, 0.0056, 0.2085], ["Fe", "4c", 0.4167, 0.25, 0.2978], ["Si", "4c", 0.0836, 0.25, 0.6955], ["O", "4c", 0.0912, 0.25, 0.3699], ["O", "4c", 0.435, 0.25, 0.7179], ["O", "8d", 0.1561, 0.0389, 0.8092]], "relaxed_in": "r²SCAN+U (U = 2.5 eV on Fe)", "starting_structure": "a calculated one from the Materials Project"}, "ground_state": {"method": "r²SCAN+U", "program": "dft", "energy_above_hull_meV_per_atom": 6, "band_gap_eV": 3.11, "magnetic_order": "antiferromagnetic"}, "notes_on_the_results": {"notes": ["The remaining notes are on the crystal's structure and ground state.", "The crystal lies 6 meV per atom above another structure of this formula, one from the Materials Project in space group Pnma too but with its atoms arranged differently.", "The lowest calculated mixture of competing phases rests on the fitted energy of Fe, with which that metal's compounds are usually off by 0.1 eV for each of its atoms, and seldom by over 0.3. Alloys and other metal-rich compounds of Fe are left out in r²SCAN+U, and one of them might lower the mixture."]}, "run_times": {"this_property": ["HSE06 single point with band energies (64 atoms, 8 k-points, bands at 4 k-points, spin-polarised): 72 s on 32 vCPUs (AMD EPYC)."]}}